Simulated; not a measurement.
{"formula": "Rb2BaNp2S7", "space_group": "I4/mmm", "property": "refractive index and optical absorption", "method": {"name": "r²SCAN+rVV10 by independent particles, moved to HSE06's gap, without excitons, local fields, phonons or spin–orbit coupling", "program": "dft", "known_error": "In our test on PbTe, whose gap spin–orbit coupling nearly closes, this method falsely made it a solar cell of 28% efficiency."}, "notes": ["In a magnet one shift for all transitions is crude, and those within an ion's own shell, which colour many such crystals, are missing. Its magnetic order, with its orbitals, has less symmetry than the given structure, and so adds to any difference between polarisations. Domains, or warmth, would average that part out. With Np, spin–orbit coupling could lower the edge by anything from almost nothing to about 1.2 eV, and no value from this spectrum is corrected for that. If p, d or f levels of Np form a band edge, spin–orbit coupling mixes them, which can brighten a weak or forbidden transition, though not one that parity forbids, and can shrink the spread between polarisations. r²SCAN+rVV10 misplaces the f levels of Np, so the transitions from or to them are unreliable.", "Spin–orbit coupling, which is left out, splits a partly filled f shell, and may change the gap and this spectrum markedly.", "The onsets share the error of HSE06's gap. We have no test on such magnets, and in our tests on four magnetic dioxides of actinides HSE06 missed the measured gap by 0.3 eV on average.", "Coordinates of k are in the reciprocal axes of the conventional cell.", "The remaining notes are on the crystal's structure and ground state.", "A partly filled 5f shell has several states in r²SCAN, and a calculation can end in one that is up to 0.1 eV per atom above the lowest, with another gap and another ranking of the magnetic orders.", "The ground state's moments on neptunium are the spins alone, without the orbital moments that spin–orbit coupling brings. The real moments on neptunium, and their order, may be quite different, or they may vanish.", "r²SCAN puts the filled 5f levels of neptunium too high and the empty ones too low, so the real gap may be much wider than r²SCAN's.", "With spin–orbit coupling a gap in r²SCAN+rVV10 is usually too narrow, so it needn't be nearer the real one than the gap without.", "r²SCAN+rVV10 can choose the wrong magnetic order, or give one to a crystal that really has none."], "caution": "Some of these results are doubtful; see the notes after them.", "values": {"refractive_index_at_long_wavelengths": 2.75, "electronic_permittivity": 7.58, "refractive_index_at_589_nm": 2.63, "refractive_index_at_589_nm_by_polarisation": {"across c": 2.4, "along c": 3.03}, "birefringence_at_long_wavelengths": 0.076, "birefringence_at_589_nm": 0.692, "abbe_number": null, "onset_of_direct_absorption_at_1_per_μm_eV": 1.16, "onset_above_band_gap_eV": 0.0, "onset_of_direct_absorption_at_10_per_μm_eV": 1.38, "direct_absorption_at_589_nm_per_μm": 12, "efficiency_of_an_ideal_solar_cell_0.5_μm_thick_by_direct_absorption_percent": 32.9}, "structure": {"cell": {"a": 5.208, "c": 26.242}, "sites": [["Rb", "4e", 0, 0, 0.1822], ["Ba", "2a", 0, 0, 0], ["Np", "4e", 0, 0, 0.402], ["S", "2b", 0, 0, 0.5], ["S", "4e", 0, 0, 0.3092], ["S", "8g", 0, 0.5, 0.0884]], "relaxed_in": "r²SCAN+rVV10", "starting_structure": "a calculated one from the Alexandria database"}, "ground_state": {"method": "r²SCAN+rVV10", "program": "dft", "energy_above_hull_meV_per_atom": 96, "magnetic_order": "antiferromagnetic", "kind_of_order_is_decided_in_this_method": false}, "notes_on_the_results": {"notes": ["Spin–orbit coupling takes much of r²SCAN+rVV10's gap, so this spectrum, which lacks it, may be far from the real one.", "Every transition is moved up by 0.53 eV, which makes the least direct gap 1.16 eV, as in HSE06. That is also its band gap.", "The transition across r²SCAN+rVV10's least direct gap, at the zone-boundary point k = (0, 0, 1), is weak: its Kane energy 2|p|²/m is 0.06 eV, as a mean over polarisations (0.09 across c and 0.00 along c). The first transition at that point whose mean Kane energy is 1 eV or more lies 2.97 eV higher.", "Some polarisation reaches 1 per μm at 1.16 eV, and at 1.35 eV all of them do, a spread of 0.19 eV. By axis, it is first reached at 1.16 eV across c and 1.35 eV along c.", "Up to 8 eV, the mean ε₂, smoothed by 0.1 eV, has 5 peaks, of which the lowest in energy and the most prominent are 5.4 at 1.7 eV, 5.6 at 2.6 eV, 4.7 at 4.7 eV and 4.9 at 6.0 eV.", "Light of 589 nm lies above the direct gap, so the index there is the real part of a complex one, which we haven't tested and which can change fast with the wavelength. The mean index rises by 0.1489 from 656 to 486 nm, for an Abbe number of 11.0, which doesn't count, since the crystal absorbs at or near those wavelengths.", "Sunlight (AM1.5G) offers 42.0 mA/cm² above the band gap of 1.16 eV, of which a film 500 nm thick on a mirror, with no reflection at its front, absorbs 41.3. With only the radiative loss of a perfect absorber with that gap, a film's efficiency would be 32.9%.", "The order of its spins splits polarisations that the given structure makes alike, so the spread of the onsets is unsure, and the birefringence may owe something to that order.", "The remaining notes are on the crystal's structure and ground state.", "The magnetic order is undecided, since the states that were compared may fill their orbitals differently.", "A distortion to a lower symmetry strains the crystal by up to 0.5% and shifts atoms by up to 0.02 Å, which is averaged out in the structure that is given."]}, "run_times": {"this_property": ["HSE06 single point with band energies, 2 runs (12 atoms, 20 k-points, bands at 4 k-points, spin-polarised): 3.1 to 13 min each on 16 vCPUs.", "PBEsol+U single point, 2 runs (12 atoms, 9 k-points, spin-polarised): 15 s to 2.1 min each on 4 vCPUs (Intel Xeon).", "PBEsol+U search for the lowest filling of the orbitals (12 atoms, 9 k-points, spin-polarised, light settings): 7.9 min on 4 vCPUs (Intel Xeon).", "r²SCAN+rVV10 single point with independent-particle optics, 2 runs (12 atoms, 100 k-points, spin-polarised): 4.2 min (1 k-point for the optics, 49 empty bands) and 35 min (92 empty bands, k·p interpolation between the k-points) on 16 vCPUs (Intel Xeon).", "Together these used 15 vCPU-hours."]}}